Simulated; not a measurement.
{"formula": "Ba3H2As4O14", "space_group": "C2/c", "property": "electric field gradients and quadrupole couplings", "method": {"name": "r²SCAN", "program": "dft", "known_error": "In our tests on 74 crystals, 83 quadrupole couplings of various elements lay typically 10% from the measured ones, and within 25% four times in five, though small ones can be far off."}, "notes": ["The gradients are for atoms at rest. Vzz is the tensor's principal value of largest size. A coupling is the size of eQVzz/h, for the isotope's tabulated quadrupole moment Q (Stone, IAEA, INDC(NDS)-0833, 2021). A site's number counts its element's sites in the structure's order.", "Our tests had no ²H. Where water or a CH₃, NH₃ or NH₄ group turns, a measured coupling is an average, and can be far smaller.", "The remaining notes are on the crystal's structure and ground state.", "The gap in r²SCAN is typically 20 to 30% too narrow, by our tests."], "caution": "Some of these results are doubtful; see the notes after them.", "values": {"sites": {"Ba1": {"Vzz_1e21_V_per_m2": -4.55, "asymmetry": 0.08, "isotope": "137Ba", "quadrupole_coupling_size_MHz": 26.0, "highest_NQR_line_MHz": 13.0}, "Ba2": {"Vzz_1e21_V_per_m2": -8.64, "asymmetry": 0.62, "isotope": "137Ba", "quadrupole_coupling_size_MHz": 49.3, "highest_NQR_line_MHz": 26.2}, "H": {"Vzz_1e21_V_per_m2": 2.79, "asymmetry": 0.15, "isotope": "2H", "quadrupole_coupling_size_MHz": 0.193, "highest_NQR_line_MHz": 0.152}, "As1": {"Vzz_1e21_V_per_m2": 19.3, "asymmetry": 0.21, "Vzz_axis": "towards a neighbouring O", "isotope": "75As", "quadrupole_coupling_size_MHz": 145, "highest_NQR_line_MHz": 73.1}, "As2": {"Vzz_1e21_V_per_m2": -10.6, "asymmetry": 0.64, "Vzz_axis": "at 32° to its shortest bond (to O)", "isotope": "75As", "quadrupole_coupling_size_MHz": 79.7, "highest_NQR_line_MHz": 42.5}, "O1": {"Vzz_1e21_V_per_m2": 12.9, "asymmetry": 0.77, "isotope": "17O", "quadrupole_coupling_size_MHz": 8.01, "highest_NQR_line_MHz": 2.2}, "O2": {"Vzz_1e21_V_per_m2": 13.3, "asymmetry": 0.08, "isotope": "17O", "quadrupole_coupling_size_MHz": 8.24, "highest_NQR_line_MHz": 2.47}, "O3": {"Vzz_1e21_V_per_m2": 13.0, "asymmetry": 0.14, "isotope": "17O", "quadrupole_coupling_size_MHz": 8.05, "highest_NQR_line_MHz": 2.41}, "O4": {"Vzz_1e21_V_per_m2": 13.5, "asymmetry": 0.08, "isotope": "17O", "quadrupole_coupling_size_MHz": 8.33, "highest_NQR_line_MHz": 2.5}, "O5": {"Vzz_1e21_V_per_m2": 13.2, "asymmetry": 0.14, "isotope": "17O", "quadrupole_coupling_size_MHz": 8.16, "highest_NQR_line_MHz": 2.44}, "O6": {"Vzz_1e21_V_per_m2": -12.1, "asymmetry": 0.94, "isotope": "17O", "quadrupole_coupling_size_MHz": 7.49, "highest_NQR_line_MHz": 2.0}, "O7": {"Vzz_1e21_V_per_m2": 13.5, "asymmetry": 0.05, "isotope": "17O", "quadrupole_coupling_size_MHz": 8.34, "highest_NQR_line_MHz": 2.5}}}, "structure": {"cell": {"a": 12.058, "b": 8.358, "c": 14.387, "beta": 106.61}, "sites": [["Ba", "4e", 0, 0.1131, 0.25], ["Ba", "8f", 0.2292, 0.4926, 0.4499], ["H", "8f", 0.2449, 0.2388, 0.774], ["As", "8f", 0.013, 0.2238, 0.5372], ["As", "8f", 0.1639, 0.4594, 0.6919], ["O", "8f", 0.034, 0.4107, 0.6078], ["O", "8f", 0.0637, 0.0757, 0.6155], ["O", "8f", 0.0936, 0.2396, 0.4605], ["O", "8f", 0.1288, 0.2429, 0.0099], ["O", "8f", 0.1472, 0.371, 0.2465], ["O", "8f", 0.1859, 0.3165, 0.7832], ["O", "8f", 0.2276, 0.051, 0.3565]], "relaxed_in": "r²SCAN", "starting_structure": "a calculated one from the Materials Project"}, "ground_state": {"method": "r²SCAN", "program": "dft", "energy_above_hull_meV_per_atom": 9, "magnetic_order": "none"}, "notes_on_the_results": {"notes": ["By Löwdin's projections, As1's p orbital along the axis of Vzz holds 0.67 electrons, and the two across it 0.67 each on average; As2's p orbital along the axis of Vzz holds 0.65 electrons, and the two across it 0.67 each on average. These counts move charge from anions to cations, so they compare only between sites with like neighbours, and to about 0.03 electron. In our tests an imbalance of under 0.2 electron followed the gradient poorly.", "Where the asymmetry is near 1, Vzz's sign and axis say little."]}, "run_times": {"this_property": ["r²SCAN single point with electric field gradients (46 atoms, 60 k-points): 17 s on 16 vCPUs (AMD EPYC).", "r²SCAN single point (46 atoms, 60 k-points): 34 s on 16 vCPUs (AMD EPYC).", "Together these used 14 vCPU-minutes."]}}